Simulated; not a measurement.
{"conductor": "Pt2Al3 (space group P-3m1)", "space_group": "P-3m1 (164)", "shape": "a free-standing (01-12) film", "atoms_in_the_bare_cut's_repeat": "Al21Pt14", "nominal_thickness_nm_at_r²SCAN's_lattice": 1.48, "series": ["The (01-12) films of Pt2Al3 (space group P-3m1)"], "about": "The ballistic conductance counts the channels that are open along the current, with the atoms at rest. It's the most that this perfect periodic structure could pass, with ideal contacts, and isn't a resistivity: a real line conducts far less once it's longer than a mean free path, and roughness can scatter its surface's states most.", "method": "Plane-wave PAW DFT in VASP, in r²SCAN, PBEsol, RPBE and PBEsol+SOC, at 450 eV, with the datasets Al and Pt, about 15 Å of vacuum and no dipole correction. The structure is r²SCAN's, and in PBEsol and RPBE it's scaled evenly to that method's own bulk volume, without being relaxed again. PBEsol+SOC adds spin–orbit coupling to PBEsol's converged potential, without further self-consistency. The self-consistent run, which gives the work function, has a Gaussian smearing of 0.06 eV, and k-points that span 60 Å or more. In its fixed potential we took the bands and their slopes at 66 k-points in r²SCAN. Our own script then continued each level linearly across its cell of that mesh, found the chemical potential at 300 K, and averaged the number of open channels over the electrons' energies. The bulk's values are calculated likewise, along the same direction. The nominal thickness is that of a layer that holds the conductor's atoms at the bulk's mean volume for an atom. The excess energy is at 0 K, over as much of the bulk crystal as its atoms make. 1 fΩ m² is 10⁻¹⁵ Ω m², and one quantum is 77.5 µS.", "structure_found_by": "It's a flat cut through the crystal. It keeps r²SCAN's bulk lattice along its plane, in the shortest repeat. PBEsol relaxed all its atoms, both as cut and from a shaken start with no symmetry. The shaken one ended no lower, to within 10 meV, so r²SCAN then relaxed the other. Longer repeats and other packings weren't searched, so it needn't be the lowest form, and a real film might reconstruct or break up. r²SCAN's relaxation has 0.1 eV of smearing, and k-points that span 40 Å or more. With those it also tried a start with parallel moments and one with mixed signs. No moment of 0.1 μB stayed that lowers the cell by 3 meV, so the final runs start with no spin.", "tests": "Our sums gave free electrons' exact conductance within 1% in one, two and three dimensions, but they can miscount at a node or a small gap, usually upwards, unless the mesh there is very fine. Several metals' bulk conductances are within about 1% of those that a second code, our DFT code, gave by another method, and CoSi's and CuAl2's within 3%. A finer mesh moved most tested bulks' by at most about 1%. In seven films, of Cu, Ru, Mo, NiAl, MoP, CoSi and NbAs, a cutoff of 600 eV, 5 Å more vacuum, denser k-points or a finer mesh for the bands moved r²SCAN's conductance by at most 1.1%, its excess energy by 0.4% and its work function by 0.03 eV (0.7%). ", "lab_check": "The conductance hasn't been checked against measurements. The work functions missed our check, on 24 clean faces of ten elements, in films of 1.5 nm or more, against Derry, Kern and Worth's recommended values (as arXiv:1902.07811 quotes them). On average r²SCAN's were 0.28 eV (5.9%) off, PBEsol's 0.20 eV (4.2%) and RPBE's 0.41 eV (8.7%), mostly too low, where our mark was 5%. Their changes between faces were 38 to 43% off, against a mark of 35%, though about 89% had the right sign.", "results": {"r²SCAN": {"ballistic_conductance_along": {"[2-1-10]": {"in_quanta_of_2e2_over_h_per_nm_of_width": 9.67, "per_area_of_the_cross_section_per_fOhm_m2": 0.506, "the_bulk's_per_fOhm_m2": 0.484, "over_the_bulk's": 1.05, "quanta_with_the_chemical_potential_shifted_by_eV": {"-0.2": 10.1, "-0.1": 10.3, "+0.1": 7.83, "+0.2": 7.29}, "conductivity_over_the_bulk's_if_all_states_had_one_lifetime": 0.742}, "[01-1-1]": {"in_quanta_of_2e2_over_h_per_nm_of_width": 5.62, "per_area_of_the_cross_section_per_fOhm_m2": 0.294, "the_bulk's_per_fOhm_m2": 0.44, "over_the_bulk's": 0.668, "quanta_with_the_chemical_potential_shifted_by_eV": {"-0.2": 6.0, "-0.1": 5.81, "+0.1": 4.63, "+0.2": 4.42}, "conductivity_over_the_bulk's_if_all_states_had_one_lifetime": 0.345}}, "density_of_states_at_the_chemical_potential_per_eV_and_atom_of_the_conductor": 0.295, "the_bulk's_density_of_states": 0.167, "work_function_eV": 4.75, "excess_energy_eV_per_atom": 0.227, "excess_energy_per_nominal_surface_J_m2": 1.69}, "PBEsol": {"lengths_scaled_by": 0.9989, "ballistic_conductance_along": {"[2-1-10]": {"in_quanta_of_2e2_over_h_per_nm_of_width": 9.77, "per_area_of_the_cross_section_per_fOhm_m2": 0.512, "the_bulk's_per_fOhm_m2": 0.485, "over_the_bulk's": 1.06, "quanta_with_the_chemical_potential_shifted_by_eV": {"-0.2": 9.88, "-0.1": 10.5, "+0.1": 7.84, "+0.2": 7.43}, "conductivity_over_the_bulk's_if_all_states_had_one_lifetime": 0.732}, "[01-1-1]": {"in_quanta_of_2e2_over_h_per_nm_of_width": 5.88, "per_area_of_the_cross_section_per_fOhm_m2": 0.308, "the_bulk's_per_fOhm_m2": 0.446, "over_the_bulk's": 0.69, "quanta_with_the_chemical_potential_shifted_by_eV": {"-0.2": 6.08, "-0.1": 6.34, "+0.1": 4.84, "+0.2": 4.7}, "conductivity_over_the_bulk's_if_all_states_had_one_lifetime": 0.362}}, "density_of_states_at_the_chemical_potential_per_eV_and_atom_of_the_conductor": 0.308, "the_bulk's_density_of_states": 0.176, "work_function_eV": 4.74, "excess_energy_eV_per_atom": 0.23, "excess_energy_per_nominal_surface_J_m2": 1.72}, "RPBE": {"lengths_scaled_by": 1.0132, "ballistic_conductance_along": {"[2-1-10]": {"in_quanta_of_2e2_over_h_per_nm_of_width": 9.69, "per_area_of_the_cross_section_per_fOhm_m2": 0.501, "the_bulk's_per_fOhm_m2": 0.474, "over_the_bulk's": 1.06, "quanta_with_the_chemical_potential_shifted_by_eV": {"-0.2": 9.63, "-0.1": 10.2, "+0.1": 7.85, "+0.2": 7.21}, "conductivity_over_the_bulk's_if_all_states_had_one_lifetime": 0.741}, "[01-1-1]": {"in_quanta_of_2e2_over_h_per_nm_of_width": 6.13, "per_area_of_the_cross_section_per_fOhm_m2": 0.317, "the_bulk's_per_fOhm_m2": 0.434, "over_the_bulk's": 0.729, "quanta_with_the_chemical_potential_shifted_by_eV": {"-0.2": 6.2, "-0.1": 6.35, "+0.1": 5.19, "+0.2": 4.26}, "conductivity_over_the_bulk's_if_all_states_had_one_lifetime": 0.403}}, "density_of_states_at_the_chemical_potential_per_eV_and_atom_of_the_conductor": 0.325, "the_bulk's_density_of_states": 0.181, "work_function_eV": 4.55, "excess_energy_eV_per_atom": 0.188, "excess_energy_per_nominal_surface_J_m2": 1.36}, "PBEsol+SOC": {"lengths_scaled_by": 0.9989, "ballistic_conductance_along": {"[2-1-10]": {"in_quanta_of_2e2_over_h_per_nm_of_width": 9.47, "per_area_of_the_cross_section_per_fOhm_m2": 0.497, "the_bulk's_per_fOhm_m2": 0.478, "over_the_bulk's": 1.04, "quanta_with_the_chemical_potential_shifted_by_eV": {"-0.2": 9.67, "-0.1": 10.0, "+0.1": 7.82, "+0.2": 7.28}, "conductivity_over_the_bulk's_if_all_states_had_one_lifetime": 0.664}, "[01-1-1]": {"in_quanta_of_2e2_over_h_per_nm_of_width": 4.46, "per_area_of_the_cross_section_per_fOhm_m2": 0.234, "the_bulk's_per_fOhm_m2": 0.427, "over_the_bulk's": 0.548, "quanta_with_the_chemical_potential_shifted_by_eV": {"-0.2": 4.76, "-0.1": 4.61, "+0.1": 4.2, "+0.2": 4.08}, "conductivity_over_the_bulk's_if_all_states_had_one_lifetime": 0.224}}, "density_of_states_at_the_chemical_potential_per_eV_and_atom_of_the_conductor": 0.315, "the_bulk's_density_of_states": 0.178}}, "agreement_on_the_conductance_per_area": {"[2-1-10]": {"range_across_methods_as_percent_of_their_mean": 3, "it_is": "above the bulk's in every method"}, "[01-1-1]": {"range_across_methods_as_percent_of_their_mean": 29, "it_is": "below the bulk's in every method"}}, "inside_the_film": {"about": "In r²SCAN. The shares of the conductance along [2-1-10] weigh each state by its projections on the atoms' spheres, which favour d orbitals.", "layers": 21, "spacings_of_the_top_layers_in_the_bulk_and_here_A": [[0.083, 0.012], [0.083, 0.311], [1.948, 1.741]], "percent_of_the_conductance_by_layer_from_the_top": [["Al", 1.4], ["AlPt2", 14.4], ["Al", 1.5], ["Al", 0.9], ["AlPt2", 11.9], ["Al", 0.8], ["Al", 0.9], ["AlPt2", 11.3], ["Al", 0.8], ["Al", 0.8], ["AlPt2", 10.5], ["Al", 0.8], ["Al", 0.8], ["AlPt2", 11.3], ["Al", 0.9], ["Al", 0.8], ["AlPt2", 11.9], ["Al", 0.9], ["Al", 1.5], ["AlPt2", 14.4], ["Al", 1.4]]}, "structure_in_r²SCAN": {"repeat_A": [[4.2083, 0.0, 0.0], [0.0, 8.9475, 0.0]], "currents'_directions": {"[2-1-10]": [1.0, 0.0, 0.0], "[01-1-1]": [0.0, 1.0, 0.0]}, "atoms_A": [["Al", 2.104, 5.958, 7.521], ["Pt", 4.208, 1.708, 7.669], ["Al", 2.104, 3.161, 7.298], ["Pt", 4.208, 4.567, 7.631], ["Al", 2.104, 0.38, 7.844], ["Al", 4.208, 0.126, 9.585], ["Pt", 2.104, 4.537, 9.758], ["Al", 4.208, 6.052, 9.603], ["Pt", 2.104, 7.553, 9.6], ["Al", 4.208, 3.063, 9.788], ["Al", 2.104, 3.074, 11.734], ["Pt", 4.208, 7.495, 11.767], ["Al", 2.104, 0.036, 11.766], ["Pt", 4.208, 1.527, 11.78], ["Al", 2.104, 5.941, 11.853], ["Al", 4.208, 6.056, 13.818], ["Pt", 2.104, 1.503, 13.884], ["Al", 4.208, 3.01, 13.9], ["Pt", 2.104, 4.516, 13.916], ["Al", 4.208, -0.037, 13.982], ["Al", 2.104, 0.078, 15.947], ["Pt", 4.208, 4.493, 16.02], ["Al", 2.104, 5.983, 16.034], ["Pt", 4.208, 7.471, 16.033], ["Al", 2.104, 2.945, 16.066], ["Al", 4.208, 2.957, 18.012], ["Pt", 2.104, 7.414, 18.2], ["Al", 4.208, -0.033, 18.197], ["Pt", 2.104, 1.482, 18.042], ["Al", 4.208, 5.893, 18.215], ["Al", 2.104, 5.639, 19.956], ["Pt", 4.208, 1.453, 20.169], ["Al", 2.104, 2.859, 20.502], ["Pt", 4.208, 4.311, 20.131], ["Al", 2.104, 0.062, 20.279]]}, "run_times": ["r²SCAN relaxation of a bulk crystal, in VASP, 2 runs (5 atoms): 61 to 203 s each on 16 vCPUs (AMD EPYC, Intel Xeon).", "r²SCAN bands of a bulk crystal, in VASP (5 atoms): 246 s on 32 vCPUs (AMD EPYC).", "PBEsol relaxation of a bulk crystal, in VASP, 2 runs (5 atoms): 23 to 69 s each on 16 vCPUs (AMD EPYC).", "PBEsol bands of a bulk crystal, in VASP (5 atoms): 150 s on 32 vCPUs (Intel Xeon).", "RPBE relaxation of a bulk crystal, in VASP, 2 runs (5 atoms): 21 to 86 s each on 16 vCPUs (AMD EPYC).", "RPBE bands of a bulk crystal, in VASP (5 atoms): 104 s on 32 vCPUs (AMD EPYC).", "PBEsol bands with spin–orbit coupling of a bulk crystal, in VASP (5 atoms): 819 s on 32 vCPUs (AMD EPYC).", "PBEsol relaxation of a film, in VASP, 2 runs (35 atoms): 1,222 to 1,228 s each on 32 vCPUs (AMD EPYC).", "r²SCAN relaxation of a film, in VASP (35 atoms): 1,415 s on 32 vCPUs (AMD EPYC).", "r²SCAN single point of a film, in VASP, 2 runs (35 atoms): 1,181 to 1,757 s each on 32 vCPUs (AMD EPYC).", "r²SCAN bands of a film, in VASP (35 atoms): 3,407 s on 32 vCPUs (AMD EPYC).", "r²SCAN single point of a bulk crystal, in VASP (5 atoms): 388 s on 16 vCPUs (Intel Xeon).", "PBEsol bands of a film, in VASP (35 atoms): 2,063 s on 32 vCPUs (AMD EPYC).", "PBEsol single point of a bulk crystal, in VASP (5 atoms): 263 s on 16 vCPUs (AMD EPYC).", "RPBE bands of a film, in VASP (35 atoms): 1,346 s on 32 vCPUs (AMD EPYC).", "RPBE single point of a bulk crystal, in VASP (5 atoms): 156 s on 16 vCPUs (AMD EPYC).", "PBEsol bands with spin–orbit coupling of a film, in VASP (35 atoms): 5,792 s on 32 vCPUs (AMD EPYC)."]}